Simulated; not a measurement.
{"material": "amorphous SiO₂/largely crystalline HfO₂ with an oxide layer of 75% Mg and 25% Pr", "family": "dipole layers between amorphous silica and largely crystalline hafnia", "design": {"dopant": "Mg", "codopant": "Pr", "share": 25}, "added_cations_1e14_per_cm2": {"Mg": 5.44, "Pr": 1.81}, "method": "Learned potentials made this structure. NEP89 quenched the two films, and PET-MAD relaxed them, and then, with every mass set to 25 u, melted the middle of the stack at 5000 K, held it at 3200 K for 4.5 ps, cooled it to 1400 K in 9 ps and then to 100 K, and relaxed it. r²SCAN in our DFT code at 500 eV (PAW, Γ point, dipole correction) then relaxed it for up to 12 steps, towards 0.12 eV/Å. Atoms tagged 0 stayed where the potentials put them, and those tagged 2 moved as one body. The undoped stacks' and crystalline oxides' values were calculated beforehand in our DFT code, with the same PAW files. A threshold shift is the vacuum step of a blank, which is the same stack with a layer of HfO₂, less this stack's. The learned potential is poor for open 4f shells, so it melted La in place of Pr, and only the DFT relaxation tells the two apart. There Pr is trivalent, with its 4f electrons held in the core, so their levels are left out of the gap.", "check_against_measurements": "This method missed its check: for six elements, differences between mean shifts were 0.32 V off, where 0.25 was allowed and predicting no change gives 0.44. That supports a large change's direction, and not its size. The other quantities are unchecked. No measured shift was compared for Pr.", "limits": "There is no silicon channel, gate metal or fixed charge, and the layer was put at the interface by hand. The potentials have no explicit long-range electrostatics. PET-MAD's energies favour large dipoles more than r²SCAN's do, so it probably exaggerates differences between layers. The slab's free faces can set its gap. The melt's height is fixed by an assumed volume for each oxide, which the added thickness mostly repeats.", "note": "This is one small glass. Its step scatters from glass to glass by 0.6 to 1.2 V, depending on the layer, so only the mean of many is a prediction. A state's shares are as our DFT code divides it among the atoms, and another division would give other shares.", "caution": "Some of these results are doubtful; see the notes after them.", "zero_of_the_shifts": "The blank only adds HfO₂ to HfO₂, which should shift nothing, yet its vacuum step lies 0.26 ± 0.05 V from that of the stack with no layer, for an unknown cause. So the zero of these shifts is unsure by about that much, and those from the blank were mostly more negative than the measured ones.", "threshold_shift_of_all_cells_V": {"mean": -0.412, "standard_error": 0.072, "cells": 128, "mean_from_the_stack_with_no_layer": -0.147}, "r2SCAN": {"vacuum_step_hafnia_less_silica_eV": -0.932, "slab_gap_eV": 4.038, "highest_filled_state_shares": {"O": 0.95, "Si": 0.03, "Hf": 0.0, "Pr": 0.0, "Mg": 0.02}, "lowest_empty_state_shares": {"O": 0.41, "Si": 0.0, "Hf": 0.57, "Pr": 0.01, "Mg": 0.01}, "threshold_shift_V": 0.165, "largest_force_left_eV_per_angstrom": 0.095, "dopants": {"Mg": {"effective_coordination_number": 4.01, "oxygen_bond_angstrom": 1.995, "share_of_its_oxygens_on_Si": 0.45, "share_of_its_oxygens_on_Hf": 0.68}, "Pr": {"effective_coordination_number": 4.7, "oxygen_bond_angstrom": 2.378, "share_of_its_oxygens_on_Si": 0.55, "share_of_its_oxygens_on_Hf": 0.64}}, "Si_O_Si_bridges": 41, "oxygens_on_one_Si": 14, "O_O_bonds": 0}, "structure_from_the_learned_potentials": {"cell_angstrom": [10.5, 10.5, 29.0], "elements": "O Si Si O O Si Si O O Si O O O O O O Si Si O O O O O Si O O O O O Si O O Si Si Si O O O O O Si O Si O O Si O Si O O O O O O Si Si Si O Si O Si O O O O O Si Si Si O O O O O Hf O O O O O Hf O Hf O Hf O O O O Hf O O O O O Hf O Hf Hf O Hf O O Hf Hf O O O O Hf O O Hf O O Hf Hf O Hf Hf O Hf Hf O O O Hf O O O O Hf O Hf O O Hf Hf O O O O O O O Pr O O Mg Mg O Mg O Pr O Mg Mg O O O Mg", "tags": "10001001011011011111001100001111101001110010110010011001110010110010011122221221212122121122222112222121121211221221121211111121211221122211111111111111111111111", "positions_angstrom": [[9.103, 3.821, 10.504], [0.858, 0.258, 6.833], [0.683, 7.931, 6.485], [0.767, 7.976, 8.115], [9.502, 0.23, 12.369], [5.648, 7.048, 6.739], [1.409, 3.101, 6.898], [10.191, 5.551, 11.89], [6.904, 7.275, 5.687], [3.984, 1.898, 11.546], [1.32, 6.265, 10.235], [8.52, 2.298, 8.36], [5.092, 5.577, 12.835], [4.45, 9.052, 11.831], [2.857, 6.079, 8.204], [2.789, 1.499, 10.404], [1.939, 6.649, 16.384], [3.979, 5.121, 11.805], [7.685, 5.82, 11.991], [6.199, 9.492, 9.716], [10.346, 3.455, 6.639], [1.143, 9.414, 5.951], [1.61, 5.101, 16.019], [10.313, 9.409, 11.98], [4.306, 6.373, 6.083], [8.108, 4.556, 7.139], [7.948, 8.412, 7.772], [8.141, 2.042, 5.887], [9.483, 2.701, 12.926], [7.997, 2.874, 9.768], [6.994, 9.398, 12.168], [1.472, 3.736, 10.943], [1.199, 5.229, 11.457], [8.178, 8.204, 6.151], [9.41, 1.673, 11.678], [1.36, 10.481, 8.355], [1.685, 6.778, 5.957], [0.142, 1.642, 10.556], [9.679, 8.165, 12.783], [10.318, 9.273, 10.352], [8.206, 0.493, 6.441], [6.148, 6.028, 7.887], [9.258, 3.002, 14.525], [6.993, 0.261, 7.535], [9.918, 4.018, 17.369], [5.759, 9.834, 11.29], [1.627, 2.932, 8.485], [8.802, 3.104, 6.964], [1.267, 9.507, 12.705], [5.395, 8.51, 7.469], [6.852, 3.969, 9.39], [7.968, 1.694, 10.865], [2.369, 8.526, 9.858], [9.749, 0.4, 6.955], [2.838, 5.842, 6.61], [1.475, 2.427, 10.029], [8.821, 5.366, 10.979], [2.465, 5.405, 12.493], [6.639, 9.308, 8.204], [1.596, 1.596, 6.265], [0.785, 3.803, 16.516], [2.412, 4.269, 6.325], [3.505, 6.76, 16.826], [4.218, 3.515, 11.487], [9.667, 7.594, 5.961], [8.064, 9.692, 5.446], [2.699, 6.838, 9.645], [0.899, 9.18, 9.206], [7.376, 5.182, 8.456], [8.419, 5.993, 9.47], [0.387, 3.094, 15.083], [3.913, 6.159, 10.512], [4.603, 6.558, 21.743], [4.272, 8.308, 23.554], [3.124, 10.058, 23.128], [7.081, 4.808, 23.507], [5.215, 5.153, 15.485], [9.526, 8.311, 23.551], [7.124, 10.062, 21.548], [1.812, 7.604, 15.086], [0.46, 1.308, 22.021], [0.723, 4.661, 19.896], [5.717, 4.808, 22.029], [8.847, 9.728, 17.801], [3.127, 3.058, 23.125], [1.829, 4.814, 23.504], [4.066, 1.475, 16.164], [7.13, 6.552, 21.546], [9.812, 7.618, 16.115], [7.409, 10.063, 19.405], [4.6, 3.058, 21.735], [4.598, 10.061, 21.743], [9.851, 6.562, 21.738], [1.828, 1.308, 23.494], [9.525, 4.814, 23.554], [9.798, 8.007, 18.253], [3.392, 7.902, 19.533], [8.38, 6.559, 23.131], [5.715, 1.311, 22.032], [9.523, 1.304, 23.549], [8.378, 3.06, 23.136], [0.549, 10.35, 15.585], [1.875, 3.062, 21.541], [2.428, 2.968, 19.409], [4.816, 4.829, 17.392], [7.13, 3.059, 21.55], [3.108, 1.12, 19.476], [9.851, 3.062, 21.746], [8.303, 1.808, 19.109], [0.072, 8.694, 14.657], [9.844, 10.059, 21.733], [7.084, 8.308, 23.5], [9.751, 3.216, 19.3], [1.875, 10.056, 21.541], [1.879, 6.558, 21.541], [6.624, 3.097, 19.376], [7.2, 6.399, 19.464], [4.269, 1.313, 23.554], [4.791, 8.32, 18.054], [3.127, 6.558, 23.129], [5.678, 8.327, 16.145], [4.508, 0.942, 17.984], [2.081, 6.485, 19.502], [0.701, 8.295, 19.798], [3.116, 4.923, 18.832], [6.014, 8.401, 19.815], [0.466, 4.813, 22.027], [4.566, 2.976, 18.483], [1.831, 8.31, 23.498], [8.312, 4.6, 19.601], [8.553, 9.429, 14.939], [8.378, 10.058, 23.13], [7.081, 1.313, 23.509], [7.65, 8.011, 15.898], [5.684, 6.459, 18.123], [4.271, 4.804, 23.548], [0.464, 8.312, 22.023], [5.713, 8.31, 22.029], [6.071, 10.09, 17.927], [5.94, 1.19, 19.887], [5.818, 4.854, 20.015], [8.455, 8.115, 19.728], [3.385, 9.75, 17.773], [8.222, 6.657, 17.614], [8.581, 1.915, 15.43], [4.52, 7.144, 14.523], [1.71, 2.842, 17.428], [6.681, 3.951, 17.53], [9.162, 0.331, 16.171], [2.393, 9.718, 19.615], [5.269, 0.973, 11.19], [8.212, 4.768, 16.685], [8.443, 4.402, 14.729], [2.312, 1.262, 14.987], [3.26, 1.286, 12.856], [2.822, 9.932, 11.635], [6.853, 5.146, 13.73], [1.089, 6.928, 17.748], [0.595, 1.816, 19.841], [7.114, 7.0, 14.349], [7.755, 7.749, 12.63]]}, "structure_after_r2SCAN": {"cell_angstrom": [10.5, 10.5, 29.0], "elements": "O Si Si O O Si Si O O Si O O O O O O Si Si O O O O O Si O O O O O Si O O Si Si Si O O O O O Si O Si O O Si O Si O O O O O O Si Si Si O Si O Si O O O O O Si Si Si O O O O O Hf O O O O O Hf O Hf O Hf O O O O Hf O O O O O Hf O Hf Hf O Hf O O Hf Hf O O O O Hf O O Hf O O Hf Hf O Hf Hf O Hf Hf O O O Hf O O O O Hf O Hf O O Hf Hf O O O O O O O Pr O O Mg Mg O Mg O Pr O Mg Mg O O O Mg", "tags": "10001001011011011111001100001111101001110010110010011001110010110010011122221221212122121122222112222121121211221221121211111121211221122211111111111111111111111", "positions_angstrom": [[9.125, 3.864, 10.47], [0.858, 0.258, 6.833], [0.683, 7.931, 6.485], [0.767, 7.976, 8.115], [9.551, 0.296, 12.377], [5.648, 7.048, 6.739], [1.409, 3.101, 6.898], [10.182, 5.597, 11.881], [6.904, 7.275, 5.687], [3.99, 1.985, 11.559], [1.301, 6.29, 10.209], [8.52, 2.298, 8.36], [5.08, 5.741, 12.799], [4.51, 9.09, 11.981], [2.857, 6.079, 8.204], [2.81, 1.575, 10.42], [2.01, 6.961, 16.263], [3.978, 5.211, 11.804], [7.672, 5.859, 11.956], [6.134, 9.505, 9.705], [10.346, 3.455, 6.639], [1.143, 9.414, 5.951], [1.659, 5.419, 15.896], [10.312, 9.464, 11.908], [4.306, 6.373, 6.083], [8.108, 4.556, 7.139], [7.948, 8.412, 7.772], [8.141, 2.042, 5.887], [9.51, 2.8, 12.905], [8.02, 2.898, 9.767], [7.081, 9.474, 12.086], [1.478, 3.781, 10.946], [1.189, 5.274, 11.449], [8.178, 8.204, 6.151], [9.429, 1.737, 11.691], [1.36, 10.481, 8.355], [1.685, 6.778, 5.957], [0.151, 1.685, 10.556], [9.686, 8.254, 12.759], [10.258, 9.301, 10.291], [8.206, 0.493, 6.441], [6.148, 6.028, 7.887], [9.308, 3.235, 14.477], [6.993, 0.261, 7.535], [9.994, 4.356, 17.279], [5.78, 9.874, 11.3], [1.627, 2.932, 8.485], [8.802, 3.104, 6.964], [1.284, 9.568, 12.571], [5.395, 8.51, 7.469], [6.852, 3.969, 9.39], [7.982, 1.745, 10.887], [2.371, 8.545, 9.857], [9.749, 0.4, 6.955], [2.838, 5.842, 6.61], [1.48, 2.47, 10.036], [8.82, 5.401, 10.961], [2.456, 5.464, 12.479], [6.639, 9.308, 8.204], [1.596, 1.596, 6.265], [0.844, 4.126, 16.411], [2.412, 4.269, 6.325], [3.583, 7.069, 16.664], [4.25, 3.597, 11.509], [9.667, 7.594, 5.961], [8.064, 9.692, 5.446], [2.679, 6.866, 9.625], [0.899, 9.18, 9.206], [7.376, 5.182, 8.456], [8.412, 6.016, 9.45], [0.444, 3.383, 14.991], [3.9, 6.221, 10.496], [4.67, 6.887, 21.631], [4.339, 8.637, 23.442], [3.191, 10.387, 23.016], [7.148, 5.137, 23.396], [5.308, 5.426, 15.39], [9.592, 8.64, 23.439], [7.191, 10.391, 21.436], [1.87, 7.906, 14.959], [0.527, 1.638, 21.91], [0.794, 4.996, 19.792], [5.784, 5.137, 21.918], [8.986, 10.086, 17.784], [3.194, 3.387, 23.014], [1.896, 5.143, 23.392], [4.227, 1.868, 16.101], [7.197, 6.881, 21.434], [9.873, 7.94, 16.049], [7.477, 10.375, 19.3], [4.667, 3.387, 21.623], [4.665, 10.39, 21.632], [9.918, 6.891, 21.626], [1.895, 1.638, 23.382], [9.592, 5.143, 23.442], [9.857, 8.33, 18.153], [3.441, 8.225, 19.382], [8.447, 6.888, 23.019], [5.782, 1.64, 21.921], [9.59, 1.633, 23.438], [8.445, 3.388, 23.024], [0.641, 10.65, 15.471], [1.942, 3.391, 21.43], [2.495, 3.288, 19.295], [4.885, 5.139, 17.287], [7.197, 3.388, 21.438], [3.16, 1.445, 19.349], [9.918, 3.392, 21.634], [8.362, 2.152, 19.024], [0.111, 8.989, 14.571], [9.911, 10.388, 21.621], [7.15, 8.637, 23.388], [9.802, 3.555, 19.211], [1.942, 10.385, 21.429], [1.946, 6.887, 21.43], [6.68, 3.425, 19.276], [7.252, 6.718, 19.345], [4.336, 1.642, 23.442], [4.852, 8.643, 17.928], [3.194, 6.886, 23.017], [5.712, 8.65, 15.991], [4.612, 1.263, 17.895], [2.135, 6.804, 19.391], [0.759, 8.604, 19.696], [3.156, 5.249, 18.677], [6.056, 8.732, 19.706], [0.532, 5.142, 21.915], [4.639, 3.3, 18.424], [1.898, 8.64, 23.386], [8.377, 4.946, 19.512], [8.6, 9.721, 14.89], [8.445, 10.387, 23.018], [7.148, 1.642, 23.397], [7.668, 8.28, 15.787], [5.74, 6.79, 17.991], [4.338, 5.133, 23.437], [0.531, 8.641, 21.911], [5.78, 8.639, 21.918], [6.168, 10.385, 17.797], [6.005, 1.496, 19.766], [5.866, 5.189, 19.901], [8.507, 8.409, 19.617], [3.457, 10.096, 17.636], [8.246, 6.972, 17.482], [8.646, 2.205, 15.455], [4.569, 7.45, 14.382], [1.789, 3.143, 17.278], [6.76, 4.278, 17.445], [9.252, 0.604, 16.117], [2.438, 10.048, 19.478], [5.236, 0.994, 11.199], [8.279, 5.076, 16.581], [8.502, 4.64, 14.637], [2.363, 1.632, 15.015], [3.268, 1.383, 12.878], [2.897, 10.027, 11.68], [6.798, 5.302, 13.763], [1.176, 7.264, 17.627], [0.658, 2.158, 19.72], [7.139, 7.211, 14.273], [7.791, 7.793, 12.523]]}, "notes_on_the_results": {"known_limit": "Where our DFT code holds a lanthanide's 4f shell in the core, it uses pslibrary's PAW files with an added f projector. That projector was set by agreement with VASP, so a repeat in VASP isn't wholly independent. "}, "run_times": ["melt and quench of 2 cells with the learned potential PET-MAD, 64 runs (161 atoms): 2,188 to 4,863 s each on 4 vCPUs (AMD EPYC, Intel Xeon).", "r²SCAN relaxation in our DFT code, 128 runs (161 atoms): 121 to 919 s each on 16 vCPUs (AMD EPYC, Intel Xeon).", "HSE06 single point in our DFT code, 4 runs (161 atoms): 596 to 662 s each on 16 vCPUs (AMD EPYC)."]}